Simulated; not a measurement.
{"series": "Core levels after adsorption of NiCp2 on the metals, nitrides and oxides that meet in selective deposition", "what_changes": "the surface", "about": "These values are gathered from the members' own records, and the series may have further members that aren't given here. A pair of members is compared in the methods that have both. The methods disagree on it if two put it in opposite orders, each by more than any stated margin, and it's otherwise too close to tell if one is within that margin. Signs are counted likewise. A percentage is null where the mean size is within the margin. Agreement between methods doesn't show that they're right.", "quantities": [{"quantity": "Ni 2p3/2 binding energy from the Fermi level, in eV", "methods_and_checks": ["Plane-wave PAW DFT in VASP 6.6.1, as the difference of total energies with and without a core hole, corrected on a surface for the hole's periodic images. Each functional takes the same structure, which r²SCAN+rVV10 in our DFT code relaxed, mostly from a learned potential's proposal. Each element's binding energies are tied to one measured line, so the functionals' agreement on their size shows little, and it's their changes between members that test them. The runs have a frozen core, and on our test molecules r²SCAN's 2p shifts of Al, Si, P and S were on average 6 to 7% larger than all-electron PySCF's, by up to 0.6 eV, and some metals' were off by as large a share or more. A small shift whose initial- and final-state parts nearly cancel can be off by a larger one. A member with unlike atoms of an element gives the sort that its note names. Unless the quantity names an element, that atom can be of another element from one member to the next, as the one that binds comes first. Outside metals each face has its own zero, its vacuum level, so a change of binding energy between faces includes that of their potentials, and spectra wouldn't show it as it stands. Members can differ in their site and coverage, and their own records have the known errors."], "members": [{"member": "bare Ru(0001)", "note": "2p3/2 of Ni in NiCp2, bonded to 4 C, and to 3 Ru of the surface; its own record has a doubt; its sort is unchecked against measurements", "r²SCAN": 852.55, "RPBE": 852.55, "PBEsol": 852.57}, {"member": "Ru(0001), with a quarter layer of O in hcp hollows (2×2)", "note": "2p3/2 of Ni in NiCp2, bonded to 4 C, and to 3 Ru of the surface; its own record has a doubt; its sort is unchecked against measurements", "r²SCAN": 851.77, "RPBE": 851.79, "PBEsol": 851.82}, {"member": "bare Mo(110)", "note": "2p3/2 of Ni in NiCp2, bonded to 3 C, and to 4 Mo of the surface; its own record has a doubt; its sort is unchecked against measurements", "r²SCAN": 852.76, "RPBE": 852.76, "PBEsol": 852.76}], "agreement": {"margin": 0.1, "all methods": {"on_each_member's_sign": {"agree": 3, "disagree": 0}, "on_each_pair's_order": {"agree": 3, "disagree": 0}}, "RPBE against r²SCAN": {"on_each_member's_sign": {"agree": 3, "disagree": 0}, "on_each_pair's_order": {"agree": 3, "disagree": 0}, "mean_difference": 0.00667, "mean_absolute_difference_as_percent_of_the_mean_size": 0.0, "mean_absolute_difference_in_changes_between_members_as_percent_of_their_mean_size": 2.0}, "PBEsol against r²SCAN": {"on_each_member's_sign": {"agree": 3, "disagree": 0}, "on_each_pair's_order": {"agree": 3, "disagree": 0}, "mean_difference": 0.0233, "mean_absolute_difference_as_percent_of_the_mean_size": 0.0, "mean_absolute_difference_in_changes_between_members_as_percent_of_their_mean_size": 5.1}}}, {"quantity": "C 1s binding energy from the Fermi level, in eV", "methods_and_checks": ["Plane-wave PAW DFT in VASP 6.6.1, as the difference of total energies with and without a core hole, corrected on a surface for the hole's periodic images. Each functional takes the same structure, which r²SCAN+rVV10 in our DFT code relaxed, mostly from a learned potential's proposal. Each element's binding energies are tied to one measured line, so the functionals' agreement on their size shows little, and it's their changes between members that test them. The runs have a frozen core, and on our test molecules r²SCAN's 2p shifts of Al, Si, P and S were on average 6 to 7% larger than all-electron PySCF's, by up to 0.6 eV, and some metals' were off by as large a share or more. A small shift whose initial- and final-state parts nearly cancel can be off by a larger one. A member with unlike atoms of an element gives the sort that its note names. Unless the quantity names an element, that atom can be of another element from one member to the next, as the one that binds comes first. Outside metals each face has its own zero, its vacuum level, so a change of binding energy between faces includes that of their potentials, and spectra wouldn't show it as it stands. Members can differ in their site and coverage, and their own records have the known errors."], "members": [{"member": "bare Ru(0001)", "note": "1s of C in NiCp2, bonded to H and 2 C, and to 3 Ru of the surface; its own record has a doubt; its sort is unchecked against measurements", "r²SCAN": 284.64, "RPBE": 284.64, "PBEsol": 284.74}, {"member": "Ru(0001), with a quarter layer of O in hcp hollows (2×2)", "note": "1s of C in NiCp2, bonded to H and 2 C, and to Ru of the surface; its own record has a doubt; its sort is unchecked against measurements", "r²SCAN": 283.31, "RPBE": 283.37, "PBEsol": 283.47}, {"member": "bare Mo(110)", "note": "1s of C in NiCp2, bonded to H and 2 C, and to 3 Mo of the surface; its own record has a doubt; its sort is unchecked against measurements", "r²SCAN": 284.44, "RPBE": 284.48, "PBEsol": 284.61}], "agreement": {"margin": 0.1, "all methods": {"on_each_member's_sign": {"agree": 3, "disagree": 0}, "on_each_pair's_order": {"agree": 3, "disagree": 0}}, "RPBE against r²SCAN": {"on_each_member's_sign": {"agree": 3, "disagree": 0}, "on_each_pair's_order": {"agree": 3, "disagree": 0}, "mean_difference": 0.0333, "mean_absolute_difference_as_percent_of_the_mean_size": 0.0, "mean_absolute_difference_in_changes_between_members_as_percent_of_their_mean_size": 4.5}, "PBEsol against r²SCAN": {"on_each_member's_sign": {"agree": 3, "disagree": 0}, "on_each_pair's_order": {"agree": 3, "disagree": 0}, "mean_difference": 0.143, "mean_absolute_difference_as_percent_of_the_mean_size": 0.1, "mean_absolute_difference_in_changes_between_members_as_percent_of_their_mean_size": 5.3}}}, {"quantity": "shift from the substrate's own line, of a surface atom that the species has changed, in eV", "methods_and_checks": ["Plane-wave PAW DFT in VASP 6.6.1, as the difference of total energies with and without a core hole, corrected on a surface for the hole's periodic images. Each functional takes the same structure, which r²SCAN+rVV10 in our DFT code relaxed, mostly from a learned potential's proposal. Each element's binding energies are tied to one measured line, so the functionals' agreement on their size shows little, and it's their changes between members that test them. The runs have a frozen core, and on our test molecules r²SCAN's 2p shifts of Al, Si, P and S were on average 6 to 7% larger than all-electron PySCF's, by up to 0.6 eV, and some metals' were off by as large a share or more. A small shift whose initial- and final-state parts nearly cancel can be off by a larger one. A member with unlike atoms of an element gives the sort that its note names. Unless the quantity names an element, that atom can be of another element from one member to the next, as the one that binds comes first. Outside metals each face has its own zero, its vacuum level, so a change of binding energy between faces includes that of their potentials, and spectra wouldn't show it as it stands. Members can differ in their site and coverage, and their own records have the known errors."], "members": [{"member": "bare Ru(0001)", "note": "3d5/2 of surface Ru bonded to 9 Ru, and to 2 C of the species; its own record has a doubt; its sort is unchecked against measurements", "r²SCAN": -0.3, "RPBE": -0.28, "PBEsol": -0.26}, {"member": "Ru(0001), with a quarter layer of O in hcp hollows (2×2)", "note": "3d5/2 of surface Ru bonded to 9 Ru, and to C of the species; its own record has a doubt; its sort is unchecked against measurements", "r²SCAN": -0.43, "RPBE": -0.4, "PBEsol": -0.38}, {"member": "bare Mo(110)", "note": "3d5/2 of surface Mo bonded to 10 Mo, and to 2 C of the species; its own record has a doubt; its sort is unchecked against measurements", "r²SCAN": -0.11, "RPBE": -0.13, "PBEsol": -0.13}], "agreement": {"margin": 0.1, "all methods": {"on_each_member's_sign": {"agree": 3, "disagree": 0}, "on_each_pair's_order": {"agree": 3, "disagree": 0}}, "RPBE against r²SCAN": {"on_each_member's_sign": {"agree": 3, "disagree": 0}, "on_each_pair's_order": {"agree": 3, "disagree": 0}, "mean_difference": 0.01, "mean_absolute_difference_as_percent_of_the_mean_size": 8.3, "mean_absolute_difference_in_changes_between_members_as_percent_of_their_mean_size": 15.6}, "PBEsol against r²SCAN": {"on_each_member's_sign": {"agree": 3, "disagree": 0}, "on_each_pair's_order": {"agree": 3, "disagree": 0}, "mean_difference": 0.0233, "mean_absolute_difference_as_percent_of_the_mean_size": 13.1, "mean_absolute_difference_in_changes_between_members_as_percent_of_their_mean_size": 21.9}}}]}